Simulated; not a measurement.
{"formula": "La12Fe6Ge", "space_group": "Im-3", "property": "altermagnetism and spin splitting", "method": {"name": "r²SCAN", "program": "dft", "known_error": "Its classing of a given order agreed with a second analysis for all 137 antiferromagnets in our tests, so it is as sure as the calculated order and structure."}, "notes": ["In the calculated order, spins are parallel out to 2.22 Å, and opposed in 1/3 of the Fe–Fe pairs at 4.16 Å. The real crystal's pattern can be another.", "The remaining notes are on the crystal's structure and ground state.", "r²SCAN puts the magnetic metals Cr, Fe and Co too low in energy beside many of their compounds, so one that has been made can seem unstable, most of all where that element is among its competing phases.", "A non-collinear magnetic order, of which none was calculated, may be lower.", "r²SCAN can give a metal moments that are too large, or that the real one lacks, and can choose the wrong order."], "caution": "The crystal's structure or ground state is in some doubt; see the notes after the results.", "structure": {"cell": {"a": 10.233}, "sites": [["La", "24g", 0, 0.1936, 0.2962], ["Fe", "12e", 0.1084, 0, 0.5], ["Ge", "2a", 0, 0, 0]], "relaxed_in": "r²SCAN", "starting_structure": "a guess, made by putting other elements into a known structure and scaling its cell"}, "values": {"is_altermagnet": false, "largest_spin_moment_within_a_sphere_μB": 2.39}, "ground_state": {"method": "r²SCAN", "program": "dft", "energy_above_hull_meV_per_atom": 191, "magnetic_order": "antiferromagnetic"}, "notes_on_the_results": {"notes": ["It isn't an altermagnet, since a translation takes one spin's atoms to the other's, which makes the two spins' bands the same at every k-point. None of the orders that were searched is one.", "The remaining notes are on the crystal's structure and ground state.", "In its magnetic order, a distortion strains the crystal by up to 1.9% and shifts atoms by up to 0.10 Å, which is averaged out in the structure that is given."]}}